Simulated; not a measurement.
{"formula": "ZnSnAsP", "space_group": "I2_12_12_1", "property": "electronic permittivity and Born charges", "method": {"name": "HSE06 perturbation theory, with the ions held, on the structure from r²SCAN", "program": "dft", "known_error": "In our tests of HSE06 on 19 crystals without moments, the electronic permittivity was typically 2% from the measured one, and at worst 35% too low."}, "notes": ["The structure's stability wasn't tested in HSE06.", "The values leave out spin–orbit coupling."], "caution": "Some of these results are doubtful; see the notes after them.", "values": {"electronic_permittivity": null, "refractive_index": null, "principal_refractive_indices": null, "birefringence": null, "reflectance_below_the_gap": null, "electronic_polarisability_Å3_per_formula_unit": null, "electronic_permittivity_tensor": null, "born_charges_e": null}, "structure": {"cell": {"a": 5.738, "b": 5.765, "c": 11.557}, "sites": [["Zn", "4c", 0, 0.25, 0.1164], ["Sn", "4c", 0, 0.25, 0.6237], ["As", "4a", 0.7791, 0, 0.25], ["P", "4b", 0.25, 0.0168, 0]], "relaxed_in": "r²SCAN", "starting_structure": "a calculated one, made by putting other elements into a structure from the Materials Project or the Crystallography Open Database and relaxing it with the learned potential PET-OMat"}, "ground_state": {"method": "r²SCAN", "program": "dft", "energy_above_hull_meV_per_atom": 5, "magnetic_order": "none"}, "notes_on_the_results": {"notes": ["The numbers that follow are only as calculated, and are too unsure to count as results. The response to a field didn't converge with the k-points of our usual mesh, and no finer one was run.", "Electronic permittivity ε∞, with the ions held: 9.94 along a, 10.16 along b and 10.20 along c, with a mean of 10.10. Well below the gap and above the vibrations, the mean gives a refractive index of 3.178, and the birefringence is 0.040.", "Born charges in e, as means over directions: Zn +1.84, Sn +2.42, As −1.95 (principal values −2.25, −1.84 and −1.76), P −2.32.", "Where the gap without exact exchange is narrow or closed, as it is here, HSE06's electronic permittivity can be far off.", "The remaining notes are on the crystal's structure and ground state.", "At its size, the gap in r²SCAN is typically 20 to 40% too narrow, by our tests, and can be under half the real one."]}, "run_times": {"this_property": ["HSE06 single point (8 atoms, 48 k-points): 2.0 min on 16 vCPUs (Intel Xeon).", "HSE06 DFPT permittivity and Born charges with their ground state (8 atoms, 48 k-points): 26 min on 16 vCPUs (AMD EPYC).", "Together these used 7.6 vCPU-hours."]}}